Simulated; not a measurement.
{"film": "amorphous In–Ga–Zn oxide (In:Ga:Zn = 2:1:1)", "defect": "one added Cl", "series": "Added Cl atoms in amorphous In–Ga–Zn oxide (In:Ga:Zn = 2:1:1), from site to site", "method": "Plane-wave PAW DFT in our DFT code, at the one k-point (¼, ¼, ¼) and at the film's own fixed lattice. r²SCAN found the structures, with the middle of a smooth cutoff at 330 eV in the searches and then at 540 eV. HSE06, DD-PBE0 and HISS are single points at those structures, at 510 eV. DD-PBE0 has 1/ε∞ = 0.267 of exact exchange, by the film's calculated ε∞, and HISS is a double range-separated hybrid. An even number of electrons was relaxed without spin, and then tested for a lower magnetic state in r²SCAN, but not in the hybrids. \"HSE06, relaxed\" is no single point, but has each structure converged again in HSE06. At each charge DFT relaxed starting structures about the site. Where a first round of those gave a form of the wanted sort, with an even number of electrons, a learned potential proposed more. The lowest form of that sort was taken, which needn't be the lowest in the cell. Where hops were searched, it then settled, step by step, into any lower minimum that it reaches with its charge kept, either over less than 0.2 eV or, if that minimum is no hop away, by a way no higher than its lowest hop. The film wasn't annealed about it. Only the ion Cl⁻ was searched, between the film's atoms or in the place of an O that it pushes out. The first starts lay within about 3.5 Å of the chosen O, and were followed wherever they relaxed to. A formation energy has the Fermi level at the same method's conduction edge, counts Cl from ½Cl₂ at rest, and has Kumagai and Oba's correction for a charge's images. The edges are from a 2×2×2 mesh through Γ. Electrons that spread over more than a quarter of the atoms are the band's, and give no value. Atoms' charges and spins, lengths and harmonic wavenumbers are r²SCAN's, the last with all but the defect's own atoms held. A free energy adds the ideal gases, those atoms' modes and an O₂'s spin states, less the chosen O's three modes for each O of the film that those atoms include or replace, and no other change in the film's vibrations or edges. To see whether the glass itself had relaxed, each of r²SCAN's forms was undone and relaxed, which can miss a gain. A form one hop away wasn't, and may include one. It's the end of a hop that was recorded, and others may end lower. In, Ga and Zn count as bonded to O, F or N within 2.65, 2.35 and 2.5 Å, and to Cl within 0.35 more. Two anions are bonded within 2.1 Å, or 2.3 with Cl. A metal's count of O leaves out an added O₂. Its bond to O is broken or made if it passes that length by 0.15 Å on both sides. Coordinates are in Å from the middle of the defect's anions, or from the O that has most of a lone hole, as are a form's distances to the chosen site and to other forms. The film's change leaves out any atom that is added or taken out, with its bonds.", "film's_making": "The film is modelled by 8 cubic, periodic and stoichiometric cells of 171 atoms, with no surface and no hydrogen of their own. A learned potential cooled each from a melt, at 10 K/ps from 1,900 to 700 K, at no pressure. r²SCAN relaxed the cells to zero pressure, though a cube keeps a shear stress of about 1 GPa, and aged them: it put a vacancy (neutral, and +2) or a proton at each O, or a hydride beside each metal atom, relaxed, undid that and relaxed again, and kept any form that was over 0.04 eV lower with no O–O or metal–metal bond. A wider search can still find lower ones. A sputtered or ALD film isn't made so, and its structure may differ.", "known_errors": "At 30 sites of ten such defects in three compositions, r²SCAN's search was repeated with up to twice the starts and other random shakes. Of their 55 forms, 51 kept their energy within 0.05 eV. The other four differed by 0.3 to 0.5 eV (20 to 35% of r²SCAN's mean gap), two each way, so a search can miss a lower form. In cells four times as large, relaxed again in r²SCAN at the lower cutoff and with no new search, 55 formation energies moved by 0.13 eV, and 39 levels by 0.12 (root mean squares; both about 9% of that gap). Those of charged added O, of two holes and of two trapped electrons moved by up to 0.5. At the same structures, 16 r²SCAN levels differed in VASP by 0.04 eV, and 47 formation energies by 0.08 (root mean squares; 3 and 6% of that gap).", "lab_check": "No energy or level of this defect in an amorphous film was compared with a measurement, so those and their trends with composition are unchecked. In crystals, the enthalpies of making ZnCl₂, GaCl₃ and InCl₃ from their metals' oxides and Cl₂, with O₂ given off, were compared with measured ones, at 298 K and with r²SCAN's harmonic modes. HSE06's were 0.06 eV off for each Cl (a root mean square; 25% of these small enthalpies), within our bar of 0.2 eV, r²SCAN's 28%, DD-PBE0's 24% and HISS's 9%. HSE06's changes between metals were off by 12% of the measured changes, within our bar of 50%. None has dispersion, which would lower these open crystals, so errors may cancel there. HSE06's gap of amorphous InGaZnO₄ is 21% under measured ones, and DD-PBE0's and HISS's are 8 to 9% over.", "cell": {"atoms": "In36 Ga18 Zn18 O99", "side_Å": 13.01, "film's_density_g/cm³": 6.1}, "site": "cell 2, site 107, an O that was chosen at random, apart from its cell's others, though its defect then led to a lower form of the cell", "cell's_gap_eV": {"r²SCAN": 1.39, "HSE06": 2.44, "DD-PBE0": 3.29, "HISS": 3.36, "HSE06, relaxed": 2.51}, "calculated_static_permittivity_in_the_correction": 13.8, "charges": [{"charge": "−1", "starting_structures": "54", "it_is": "a chloride ion", "its_anions": [{"atom": "Cl", "its_metals_(and_how_many_O_each_has)": "In at 2.58 Å (4 O), In at 2.65 Å (5 O), In at 2.79 Å (5 O)", "Bader_charge_e": -0.67}], "from_the_chosen_site_Å": 7.79, "film's_change": {"furthest_move": "O by 3.31 Å", "move_over_0.5_Å": "6 O and 3 In", "bonds_broken": "6 In–O and 1 Ga–O", "bonds_made": "6 In–O and 1 Ga–O"}, "atoms_within_3.5_Å_xyz": "Cl 0.00 0.00 0.00; In 0.15 1.14 2.31; In -1.91 -1.68 0.77; In -1.91 1.15 -1.68; O -3.03 -0.31 -0.37; Zn 1.36 -2.10 1.93; O 0.40 -2.29 -2.14; O 2.00 0.22 -2.50; O 2.24 -2.35 0.10; O 1.89 2.05 1.70; O 1.03 -0.56 3.08; O -0.43 -2.83 1.85; O -0.51 0.64 -3.31; O -0.74 2.89 1.75; O -0.72 2.86 -1.82", "its_own_atoms'_wavenumbers_cm⁻¹": [222, 199, 158], "formation_energy_eV": {"r²SCAN": -1.01, "HSE06": -0.77, "DD-PBE0": -1.18, "HISS": -1.38, "HSE06, relaxed": -0.79}, "of_which_the_images'_correction_in_r²SCAN_eV": 0.1, "to_add_for_a_free_energy_eV": {"against": "1 bar of Cl₂"}}], "notes": ["Adding this defect and undoing it lowered the cell by 0.83 eV in r²SCAN, so the search began again from the lower cell, in which the chosen O may have moved, and all values are counted from that.", "At charge −1, this is the form into which it settled while its hops were searched, 0.17 eV under the first search's lowest in r²SCAN.", "At charge −1, the film doesn't go back once the defect is undone, but in r²SCAN stays 0.22 eV over where it began."], "note_on_the_runs": "A run of rough relaxations has up to four, with the time of all and the steps of the longest.", "run_times": ["rough r²SCAN relaxations of a search, in our DFT code, 53 runs (171 to 172 atoms): 87 to 1,778 s each on 4 vCPUs (AMD EPYC, Intel Xeon).", "relaxations with a learned potential, and not DFT, 3 runs (172 atoms): 5 to 12 s each on one shared H100.", "r²SCAN relaxation and single point, in our DFT code, 7 runs (171 to 172 atoms): 253 to 797 s each on 8 vCPUs (AMD EPYC, Intel Xeon).", "single points in HSE06, DD-PBE0, HISS, with the search for lower states, in our DFT code, 3 runs (171 to 172 atoms): 49 to 55 s each on one H100.", "HSE06 relaxation and single point, in our DFT code, 3 runs (171 to 172 atoms): 22 to 26 s each on one H100.", "r²SCAN force constants by finite differences, in our DFT code, 4 runs (171 to 172 atoms): 213 to 550 s each on 8 vCPUs (AMD EPYC, Intel Xeon).", "the molecule Cl₂ in each method, with its modes, in our DFT code (2 atoms): 168 s on 8 vCPUs (AMD EPYC).", "rough r²SCAN relaxations of a search, in our DFT code (171 atoms): 37 s on 8 vCPUs (AMD EPYC).", "single points in r²SCAN, HSE06, DD-PBE0, HISS, with the search for lower states, in our DFT code (171 atoms): 141 s on one H100.", "single points in HSE06, with the search for lower states, in our DFT code (171 atoms): 43 s on one H100."]}